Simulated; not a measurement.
{"formula": "MoS2", "space_group": "P6_3/mmc", "property": "a dopant's or impurity's charge states, levels and formation energy", "of": {"defect": "Se on S's site"}, "series": ["Guests on S's site in MoS2 (P6_3/mmc)", "Se on S's site in different crystals"], "results": {"r²SCAN+rVV10": {"method": {"name": "r²SCAN+rVV10 supercell at one k-point, searched from several starting structures in PBEsol, corrected for its size, and set against HSE06's band edges, with the energies of the states that are stable or nearly so from a larger supercell of 114 atoms at four k-points", "program": "VASP 6.6.1 for the supercells and the alignment of the band edges, and our DFT code for the host's permittivities, gap in HSE06 and competing phases, with our own scripts for the search, the relaxations and the size correction", "known_error": "As it's run here, against 16 measured levels of s and p elements on a site (12 in Si or Ge), this method was 0.09 eV off on average, or 7% of the gap (34% at worst), where guessing mid-gap is 31% off. That passed our mark. It gave no value for 2 more. The tests of the method as it's run here weren't blind: the calculation, and our rules for which values count, were refined after results on those cases had been seen, though nothing was fitted to them. Formation energies were checked only for 8 interstitial 3d metals in Si, and were 0.43 eV (16%) from measured ones on average, and mostly too low.", "formation_energies": "They are VASP's, all raised by 0.01 eV, which is our DFT code's difference from it on single points at a charge of 0, each with its own elements. That is because VASP's PAW files here are lighter."}, "values": {"host_band_gap_in_HSE06_eV": 1.48, "stable_charges": [0], "transition_levels": [], "formation_energy_with_fermi_level_at_valence_band_top_eV": {"0": 0.02}, "formation_energy_with_fermi_level_in_mid_gap_eV": 0.02, "growth_for_these_energies": {"favours_the_defect": "most", "chemical_potentials_from_elements_at_0_K_eV": {"Se": 0.0, "S": -0.35}, "in_equilibrium_with": ["solid Mo₃Se₄S₂ from our own calculations"]}}, "bader_charges": {"method": "Bader's partition of r²SCAN+rVV10's density in our DFT code, on VASP's structures and spins, in units of e. They are usually much smaller than formal charges.", "by_the_cell's_charge": {"0": {"guest": -0.44, "atom_that_it_replaces": -0.66, "nearest_neighbours": [{"element": "Mo", "count": 3, "mean_charge": 1.27, "in_the_perfect_crystal": 1.32}]}}}, "second_code": {"method": "Our DFT code repeated the stable states in r²SCAN+rVV10 as single points on VASP's structures and spins, with its own PAW files and its own energies of the elements. It then searched each for a lower electronic state, with the spin free and the atoms held. The structures, the band edges, any change in a larger supercell and any hydrogen-like estimate are taken from the first calculation, so those aren't checked.", "formation_energy_from_the_elements_in_mid_gap": {"VASP_eV": 0.36, "dft_eV": 0.37, "difference_as_percent": 1.7}, "search_by_charge": {"0": "It found no state more than 0.05 eV lower."}}}, "HSE06": {"method": {"name": "HSE06 supercell at one k-point, with the atoms relaxed from where r²SCAN+rVV10 left them after a search in PBEsol, and corrected for its size, with r²SCAN+rVV10's changes of energy in a larger supercell of 114 atoms at four k-points", "program": "Our DFT code, after the semilocal runs in VASP 6.6.1, with our own scripts for the search, the relaxations and the size correction", "known_error": "As it's run here, against 18 measured levels of s and p elements on a site (13 in Si or Ge), this method was 0.08 eV off on average, or 9% of the gap (36% at worst), and mostly too high, where guessing mid-gap is 32% off. That passed our mark. The tests of the method as it's run here weren't blind: the calculation, and our rules for which values count, were refined after results on those cases had been seen, though nothing was fitted to them."}, "values": {"host_band_gap_eV": 1.35, "stable_charges": [0], "transition_levels": []}}, "DD-RSH-CAM": {"method": {"name": "DD-RSH-CAM supercell at one k-point, with the atoms relaxed from where r²SCAN+rVV10 left them after a search in PBEsol, and corrected for its size, with r²SCAN+rVV10's changes of energy in a larger supercell of 114 atoms at four k-points", "program": "Our DFT code, after the semilocal runs in VASP 6.6.1, with our own scripts for the search, the relaxations and the size correction", "known_error": "As it's run here, against 16 measured levels of s and p elements on a site (13 in Si or Ge), this method was 0.10 eV off on average, or 10% of the gap (42% at worst), and mostly too high, where guessing mid-gap is 31% off. That passed our mark. It gave no value for 2 more. The tests of the method as it's run here weren't blind: the calculation, and our rules for which values count, were refined after results on those cases had been seen, though nothing was fitted to them."}, "values": {"host_band_gap_eV": 1.38, "stable_charges": [0], "transition_levels": []}}}, "agreement": "The functionals r²SCAN+rVV10, HSE06 and DD-RSH-CAM agree that this defect stays neutral, with no donor or acceptor level. These results aren't independent: the hybrids start from r²SCAN+rVV10's structures and spins, or from each other's, and try no other charge, and r²SCAN+rVV10 takes HSE06's band edges.", "formation_energy_from_the_elements_in_mid_gap": {"about": "The guest comes from its element at 0 K, and any atom that it replaces returns to its own, so no compound limits their chemical potentials. The Fermi level is in the middle of HSE06's gap, and each method has its own lowest charge there. The elements have r²SCAN's structures and magnetic orders in each method, but for weak moments and moves worth under 0.05 eV, and any change that r²SCAN found in a larger supercell is added in each. Unless it's noted otherwise, the r²SCAN and rev-vdW-DF2 values are VASP's, shifted by our DFT code's difference from it on single points in r²SCAN. The HSE06 value comes from the same code and supercells as its levels, with no dispersion forces. The rev-vdW-DF2 value comes from single points in VASP on r²SCAN's structures and spins, at each charge within 0.5 eV of the lowest in r²SCAN. HSE06's and rev-vdW-DF2's formation energies haven't been checked against measurements.", "r²SCAN+rVV10": {"program": "VASP, shifted towards our DFT code", "charge": 0, "energy_eV": 0.37}, "HSE06": {"program": "our DFT code", "charge": 0, "energy_eV": 0.31, "by_charge_with_fermi_level_at_valence_band_top_eV": {"0": 0.31}}, "rev-vdW-DF2": {"program": "VASP, shifted towards our DFT code", "charge": 0, "energy_eV": 0.39}, "agreement": {"on_the_sign": "they agree", "spread_eV": 0.08, "spread_as_percent_of_the_mean_size": 22}}, "explaining_quantities": {"about": "These are for the first supercell, and the charges that came out stable, except those whose energy is only an estimate. Each functional relaxes from the last one's structure, and stops once it's predicted to gain under 8 meV more (16 in r²SCAN, after its first step), so distances may be a few hundredths of an Å off its own minimum, or still the last one's. One k-point can split bonds that should be equal, by as much as 6% for a soft centre in a narrow gap, and so a splitting of that size doesn't show a real distortion. A guest's move off its site may be false too. Orbitals are Kohn–Sham ones at the supercell's one k-point, which misses the band edges, and count from that functional's own valence-band top with no correction for the cell's charge, so they aren't transition levels. The nearest atoms needn't all be bonded.", "host_band_edges_on_r²SCAN+rVV10's_structure_with_the_mean_potentials_aligned": {"r²SCAN+rVV10": {"valence_band_top_eV": 0.0, "conduction_band_bottom_eV": 1.02}, "HSE06": {"valence_band_top_eV": -0.29, "conduction_band_bottom_eV": 1.19}}, "host_static_permittivity_in_r²SCAN_principal_values": [5.8, 14.8, 14.8], "r²SCAN+rVV10": {"moments_and_shares": "within VASP's atomic spheres", "nearest_atoms_of_the_replaced_atom_Å": {"Mo": [2.4, 2.4, 2.4]}, "by_charge": {"0": {"no_atom_moved_in_this_functional": true, "nearest_atoms_Å": {"Mo": [2.52, 2.53, 2.53]}, "guest_off_its_site_Å": 0.16, "largest_move_of_a_host_atom_Å": 0.03, "the_cell's_moment_μB": 0, "highest_filled_orbital": {"eV": -0.31, "percent_on_the_guest": 1}, "lowest_empty_orbital": {"eV": 1.31, "percent_on_the_guest": 1}}}}, "HSE06": {"moments_and_shares": "Hirshfeld's and Voronoi's, in our DFT code", "nearest_atoms_of_the_replaced_atom_Å": {"Mo": [2.39, 2.39, 2.39]}, "by_charge": {"0": {"no_atom_moved_in_this_functional": true, "nearest_atoms_Å": {"Mo": [2.51, 2.51, 2.51]}, "guest_off_its_site_Å": 0.16, "largest_move_of_a_host_atom_Å": 0.03, "the_cell's_moment_μB": 0, "highest_filled_orbital": {"eV": -0.35, "percent_on_the_guest": 1}, "lowest_empty_orbital": {"eV": 1.77, "percent_on_the_guest": 0}}}}, "DD-RSH-CAM": {"moments_and_shares": "Hirshfeld's and Voronoi's, in our DFT code", "nearest_atoms_of_the_replaced_atom_Å": {"Mo": [2.39, 2.39, 2.39]}, "by_charge": {"0": {"no_atom_moved_in_this_functional": true, "nearest_atoms_Å": {"Mo": [2.51, 2.51, 2.51]}, "guest_off_its_site_Å": 0.16, "largest_move_of_a_host_atom_Å": 0.03, "the_cell's_moment_μB": 0, "highest_filled_orbital": {"eV": -0.34, "percent_on_the_guest": 1}, "lowest_empty_orbital": {"eV": 1.78, "percent_on_the_guest": 0}}}}}, "structure": {"host": {"relaxed_in": "r²SCAN+rVV10", "relaxed_by": "our DFT code", "cell": {"a": 3.173, "c": 12.436}, "sites": [["Mo", "2c", "1/3", "2/3", 0.25], ["S", "4f", "1/3", "2/3", 0.6249]], "starting_structure": "a measured one from the Crystallography Open Database"}, "defect_in_r²SCAN+rVV10": {"supercell_vectors_Å": [[9.52, 0.0, 0.0], [4.76, 8.244, 0.0], [0.0, 0.0, 12.436]], "the_16_nearest_atoms_from_the_guest_by_charge_Å": {"0": [["Mo", -1.6, -0.92, 1.71], ["Mo", 1.61, -0.92, 1.71], ["Mo", 0.0, 1.86, 1.71], ["S", 3.18, 0.0, 0.17], ["S", 1.59, 2.76, 0.17], ["S", -3.18, 0.0, 0.17], ["S", -1.59, -2.76, 0.17], ["S", -1.6, 2.76, 0.17], ["S", 1.59, -2.76, 0.17], ["S", 0.0, 0.0, 3.24], ["S", -1.59, -0.92, -2.95], ["S", 0.0, 1.83, -2.95], ["S", 1.59, -0.92, -2.95], ["Mo", 0.0, -3.66, 1.72], ["Mo", -3.17, 1.83, 1.72], ["Mo", 3.18, 1.84, 1.72]]}}}, "notes": {"on all the methods": ["Charges from +2 to −2 were calculated, in a supercell of 54 atoms whose images lie 9.5 Å apart. There, at one mean-value k-point, away from Γ, VASP relaxed 19 defect structures with PBEsol, and then, with r²SCAN+rVV10, the best at each charge that the defect held. A relaxation stops, often at its first step in the second functional, once it is predicted to gain under 4 meV more in the first or 8 meV in the second (16 after its first step), and that gain is counted. One that runs out of steps may have up to 50 meV left. The size correction (after Kumagai and Oba) uses a static permittivity of 5.8 to 14.8 by axis. That correction takes the crystal as uniform, and served for the search's comparisons of sites, structures and spins in PBEsol and r²SCAN+rVV10, and for relaxation energies. For the formation energies and levels it was then replaced, in each functional and supercell, by a like correction for a Gaussian charge in a stack of dielectric slabs, one for each layer, with 0.7 Å of vacuum between them and the same overall permittivities. That includes a dipole across the nearest gap between layers, whose size was matched to the far atoms' potentials. None of the tests against measurements used the slabs. Of the structures in PBEsol, 4 began from random distortions, at a charge of 0. Where PBEsol left other forms near the best there, the lowest few were relaxed in r²SCAN+rVV10 too. That stage found no clearly lower state that is counted.", "Each layer's mean position in its plane was held, since in a supercell one defect can make whole layers slide, as it couldn't in a large crystal.", "An electron that might trap itself beside it wasn't sought.", "Only the nearest neighbours are listed, so longer bonds may be left out.", "Every value leaves out spin–orbit coupling, which in r²SCAN+rVV10 hardly changes the host's gap.", "The host was relaxed with its symmetry kept. On a coarser k-mesh that both codes took, VASP's gap with the supercell's PAW files differs from our DFT code's in HSE06 by +0.013 eV (+0.9%), and in DD-RSH-CAM by +0.011 eV (+0.7%).", "DD-RSH-CAM's share of exact exchange comes from the electronic permittivity in r²SCAN, and wasn't made self-consistent. Fitted to the screening in the random-phase approximation on r²SCAN's bands, its inverse range is 1.39 Å⁻¹.", "The search can still miss a lower structure. In 91 settled defects of a random sample, twelve further random starting structures at each charge that they held lowered the least energy at some Fermi level by over 0.1 eV in 11, in r²SCAN's first supercell. The median of those falls was 0.4 eV (17% of the gap), and the largest 1.9 eV. Counting unstable charges too, 27 of 424 states fell by over 0.1 eV. This record's values include no such further random structures.", "To scale any error here, 0.1 eV is 6.8% of this crystal's gap in HSE06. The tests and other runs of ours that the methods' notes cite mostly used earlier builds of the programs."], "on r²SCAN+rVV10": ["Aligned by the mean electrostatic potential, HSE06's valence-band top lies 0.29 eV below r²SCAN+rVV10's, and its conduction-band bottom 0.17 eV above r²SCAN+rVV10's, whose gap is 1.02 eV with the supercell's settings. Unless it is said below, a deep level stays put while those edges move, so its depth changes by that edge's shift.", "With r²SCAN+rVV10, VASP also relaxed the states that are stable or nearly so in a larger supercell, of 114 atoms whose images lie 13.8 Å apart, and corrected them likewise. That changed their energies by 0.00 eV at 0. In that cell they and the perfect crystal were last relaxed with four k-points in place of one, which by itself changed their energies by up to 0.01 eV. The results include those changes, while the structures are the first cell's. Any other charge takes the change of the nearest one that was repeated. Counting from the valence-band top, the first cell alone gave no level in the gap.", "The defect is neutral at every Fermi level, with no level in the gap.", "At a charge of 0, it has 3 Mo at 2.52 Å, where S had 3 Mo at 2.40 Å.", "The chemical potentials rest on energies at 0 K in r²SCAN+rVV10, by our DFT code, of the elements, the host and any competing phases, each relaxed within its symmetry and searched for lower magnetic states in small cells. Those phases were picked from lists of known and predicted crystals by earlier calculations and learned potentials' estimates, so one may have been missed. Unmeasured cells that seem to be only the host with a little of the guest weren't counted.", "The formation energy depends only on the difference between the two chemical potentials, and other pairs may give the same.", "The potentials depend on a compound of which our lists have no measured structure. If it isn't really so stable, the defect would usually cost less."], "on HSE06": ["Our DFT code then relaxed the perfect cell and one of the defect's structures in HSE06, on the same lattice but without dispersion forces. The perfect cell's atoms moved by up to 0.02 Å, which gained 0.14 eV, and the defect's structures were given the same moves beforehand. The valence-band top and the gap of 1.35 eV are HSE06's by our DFT code for the crystal's own cell, whose atoms were relaxed likewise, but on a k-mesh and with its symmetry kept. That narrowed the gap by 0.13 eV.", "At each structure's end our DFT code searched for a lower electronic state, with the net spin free. The atoms were held in that search, so it can miss a state that is lower only once they have moved. For the states that count it found none more than 0.03 eV lower.", "With r²SCAN+rVV10, VASP also relaxed the states that are stable or nearly so in a larger supercell, of 114 atoms whose images lie 13.8 Å apart, and corrected them likewise. That changed their energies by 0.00 eV at 0. In that cell they and the perfect crystal were last relaxed with four k-points in place of one, which by itself changed their energies by up to 0.01 eV. HSE06 wasn't run in that cell, and its energies at those charges are given the same changes. Any other charge takes the change of the nearest one that was repeated.", "The defect is neutral at every Fermi level, with no level found in the gap. No positive state was found to be stable in the gap. No negative state was found to be stable in the gap.", "Counting from the valence-band top, the study from r²SCAN+rVV10's energies, in HSE06's gap of 1.48 eV on r²SCAN's structure, has no level in the gap.", "At a charge of 0, it has 3 Mo at 2.51 Å, where S had 3 Mo at 2.39 Å.", "The defect's own relaxation in HSE06 gained 0.00 eV at 0."], "on DD-RSH-CAM": ["Our DFT code then relaxed the perfect cell and one of the defect's structures in DD-RSH-CAM, on the same lattice but without dispersion forces. The perfect cell's atoms moved by up to 0.02 Å, which gained 0.14 eV, and the defect's structures were given the same moves beforehand. The valence-band top and the gap of 1.38 eV are DD-RSH-CAM's by our DFT code for the crystal's own cell, whose atoms were relaxed likewise, but on a k-mesh and with its symmetry kept. That narrowed the gap by 0.11 eV. DD-RSH-CAM's share of exact exchange falls from 100% at short range to 8% at long range, which is the inverse of the crystal's electronic permittivity, and is half way between at 0.3 Å. Where a band edge is made of d levels whose shell isn't full, DD-RSH-CAM's gap can be far too wide: by 1 to 3 eV in the monoxides from MnO to NiO (Liu et al., 2020, J. Phys.: Condens. Matter 32, 015502). In our tests it is 0.7 eV too wide in TiO₂, whose shell is empty, and in LiCoO₂, whose cobalt has no moment, it is 6.5 eV where HSE06 gives 4.2.", "At each structure's end our DFT code searched for a lower electronic state, with the net spin free. The atoms were held in that search, so it can miss a state that is lower only once they have moved. For the states that count it found none more than 0.03 eV lower.", "With r²SCAN+rVV10, VASP also relaxed the states that are stable or nearly so in a larger supercell, of 114 atoms whose images lie 13.8 Å apart, and corrected them likewise. That changed their energies by 0.00 eV at 0. In that cell they and the perfect crystal were last relaxed with four k-points in place of one, which by itself changed their energies by up to 0.01 eV. DD-RSH-CAM wasn't run in that cell, and its energies at those charges are given the same changes. Any other charge takes the change of the nearest one that was repeated.", "The defect is neutral at every Fermi level, with no level found in the gap. No positive state was found to be stable in the gap. No negative state was found to be stable in the gap.", "Counting from the valence-band top, the study from r²SCAN+rVV10's energies, in HSE06's gap of 1.5 eV, has no level in the gap.", "At a charge of 0, it has 3 Mo at 2.51 Å, where S had 3 Mo at 2.39 Å.", "The defect's own relaxation in DD-RSH-CAM gained 0.00 eV at 0."]}, "run_times": ["HSE06 single point, with a search for lower states, in our DFT code (54 atoms): 192 s on 8 vCPUs (AMD EPYC).", "HSE06 relaxation, with a search for lower states, in our DFT code, 2 runs (54 atoms): 106 to 371 s each on 8 vCPUs (AMD EPYC, Intel Xeon).", "HSE06 band edges of the host in our DFT code (6 atoms): 6 s on 16 vCPUs (AMD EPYC).", "HSE06 relaxation of the host's own cell in our DFT code (6 atoms): 13 s on 8 vCPUs (AMD EPYC).", "HSE06 band edges of the host in our DFT code (6 atoms): 16 s on 8 vCPUs (Intel Xeon).", "DD-RSH-CAM single point, with a search for lower states, in our DFT code (54 atoms): 242 s on 8 vCPUs (AMD EPYC).", "DD-RSH-CAM relaxation, with a search for lower states, in our DFT code, 2 runs (54 atoms): 112 to 426 s each on 8 vCPUs (AMD EPYC, Intel Xeon).", "DD-RSH-CAM band edges of the host in our DFT code (6 atoms): 6 s on 16 vCPUs (AMD EPYC).", "DD-RSH-CAM relaxation of the host's own cell in our DFT code (6 atoms): 11 s on 8 vCPUs (AMD EPYC).", "DD-RSH-CAM band edges of the host in our DFT code (6 atoms): 17 s on 8 vCPUs (Intel Xeon).", "HSE06 single point of a reference in our DFT code, 2 runs (3 to 32 atoms): 17 to 44 s each on 8 vCPUs (AMD EPYC).", "r²SCAN+rVV10 single point, with a search for lower states, in our DFT code, 2 runs (54 atoms): 52 to 63 s each on 8 vCPUs (AMD EPYC).", "r²SCAN+rVV10 single point of a reference in our DFT code, 2 runs (3 to 32 atoms): 3 to 9 s each on 8 vCPUs (AMD EPYC, Intel Xeon)."]}